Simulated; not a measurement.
{"series": "Knocking H, kicked with any ligands of its own, off α-quartz SiO₂, along the normal", "what_changes": "the face and its ending, and with them the slab", "about": "These values are gathered from the members' own records, and the series may have further members that aren't given here. A pair of members is compared in the methods that have both. The methods disagree on it if two put it in opposite orders, each by more than any stated margin, and it's otherwise too close to tell if one is within that margin. Signs are counted likewise. A percentage is null where the mean size is within the margin. Agreement between methods doesn't show that they're right.", "quantities": [{"quantity": "the least kick that takes it off, in eV", "methods_and_checks": ["Molecular dynamics in r²SCAN in VASP, on few k-points, with each threshold found to within 3%. Where surfaces are compared, each has one site, chosen for its few bonds to the host, and beside a foreign atom if any is. It needn't be the easiest site. A group's atoms all get the same velocity, and the threshold for a recoil of just one of them could be quite different. A sample was searched again in other functionals. Three thresholds in r²SCAN were checked against electron-beam damage. A threshold's largest part is the energy to free an atom, which was checked by 24 elements' cohesive energies, without zero-point or spin–orbit terms. In r²SCAN those are a mean of 0.36 eV (6%) off, and the differences between elements 0.51 eV (25%), of which 94% have the right sign. The three thresholds meet the marks that were set beforehand, and those differences miss theirs, of 20%. Neither check has a surface of this sort, so it's unchecked."], "members": [{"member": "α-quartz SiO₂(0001) with 9.7 geminal silanols per nm²: H from atom 132, with 1 bond to O", "note": "After a weaker kick it comes back while moving fast sideways, and might then bounce off.", "r²SCAN": 7.28}, {"member": "α-quartz SiO₂(10-10) with 7.6 vicinal silanols per nm²: H from atom 115, with 1 bond to O", "note": "After a weaker kick it comes back while moving fast sideways, and might then bounce off.", "r²SCAN": 7.49}]}, {"quantity": "the frozen removal energy, in eV", "methods_and_checks": ["In VASP, on few k-points. The energy to take the kicked atoms far away with every atom frozen, theirs and the slab's, as single points on the r²SCAN structure. The slab and the free atoms are each neutral, and each the lowest that a few starting spins led to. The other methods start from r²SCAN's electronic states, and only rVV10 has long-range dispersion. Nothing relaxes, so it's more than a desorption energy. It can't be measured."], "members": [{"member": "α-quartz SiO₂(0001) with 9.7 geminal silanols per nm²: H from atom 132, with 1 bond to O", "r²SCAN": 5.71, "r²SCAN+rVV10": 5.74, "PBEsol": 5.95, "RPBE": 5.44, "HSE06": 5.75}, {"member": "α-quartz SiO₂(10-10) with 7.6 vicinal silanols per nm²: H from atom 115, with 1 bond to O", "r²SCAN": 5.77, "r²SCAN+rVV10": 5.79, "PBEsol": 6.02, "RPBE": 5.49, "HSE06": 5.82}], "agreement": {"margin": 0.1, "all methods": {"on_each_member's_sign": {"agree": 2, "disagree": 0}, "on_each_pair's_order": {"agree": 0, "disagree": 0, "too_close_to_tell": 1}}, "r²SCAN+rVV10 against r²SCAN": {"on_each_member's_sign": {"agree": 2, "disagree": 0}, "on_each_pair's_order": {"agree": 0, "disagree": 0, "too_close_to_tell": 1}, "mean_difference": 0.025, "mean_absolute_difference_as_percent_of_the_mean_size": 0.4, "mean_absolute_difference_in_changes_between_members_as_percent_of_their_mean_size": null}, "PBEsol against r²SCAN": {"on_each_member's_sign": {"agree": 2, "disagree": 0}, "on_each_pair's_order": {"agree": 0, "disagree": 0, "too_close_to_tell": 1}, "mean_difference": 0.245, "mean_absolute_difference_as_percent_of_the_mean_size": 4.3, "mean_absolute_difference_in_changes_between_members_as_percent_of_their_mean_size": null}, "RPBE against r²SCAN": {"on_each_member's_sign": {"agree": 2, "disagree": 0}, "on_each_pair's_order": {"agree": 0, "disagree": 0, "too_close_to_tell": 1}, "mean_difference": -0.275, "mean_absolute_difference_as_percent_of_the_mean_size": 4.8, "mean_absolute_difference_in_changes_between_members_as_percent_of_their_mean_size": null}, "HSE06 against r²SCAN": {"on_each_member's_sign": {"agree": 2, "disagree": 0}, "on_each_pair's_order": {"agree": 0, "disagree": 0, "too_close_to_tell": 1}, "mean_difference": 0.045, "mean_absolute_difference_as_percent_of_the_mean_size": 0.8, "mean_absolute_difference_in_changes_between_members_as_percent_of_their_mean_size": null}}}]}